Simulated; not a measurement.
{"formula": "La4PdAl", "space_group": "P2_1/m", "property": "Bader charges", "method": {"name": "r²SCAN, with Bader's analysis of the density", "program": "our DFT code", "known_error": "In our tests on over 100 crystals, our DFT code's and VASP's mean charges of an element differed by 0.01 e in the median, and by about 0.3 e at most, in perchlorates, where our DFT code's match a calculation with all the electrons."}, "notes": ["Sites are numbered by element in the order of the structure's list, and are given only where an element's atoms differ by 0.05 e or more.", "A Bader charge is not an oxidation state: in a salt it's usually smaller, and in an alloy it also counts how the atoms share the space.", "Our own script averages the atoms' charges, and gives any maximum of the density on a bond between two like atoms of a non-metal or metalloid to those atoms.", "Electrons between the atoms, as in an electride, count as an atom's unless the density has a maximum there."], "structure": {"cell": {"a": 5.441, "b": 7.356, "c": 8.929, "beta": 97.77}, "sites": [["La", "2e", 0.1765, 0.25, 0.05], ["La", "2e", 0.7816, 0.25, 0.6194], ["La", "4f", 0.3159, 0.522, 0.7249], ["Pd", "2e", 0.6745, 0.25, 0.9406], ["Al", "2e", 0.233, 0.25, 0.4154]], "relaxed_in": "r²SCAN", "starting_structure": "a calculated one from the Alexandria database"}, "values": {"mean_charges_e": {"La": 0.84, "Pd": -1.79, "Al": -1.59}, "charges_of_unlike_sites_e": {"La1": 1.05, "La2": 0.76, "La3": 0.79}, "mean_basin_volumes_Å3": {"La": 27.5, "Pd": 33.0, "Al": 33.9}}, "ground_state": {"method": "r²SCAN", "program": "our DFT code", "energy_above_hull_meV_per_atom": 53, "magnetic_order": "none"}, "run_times": {"this_property": ["Our DFT code, r²SCAN single point with Bader charges (12 atoms, 270 k-points): 22 s on 16 vCPUs (AMD EPYC)."]}}